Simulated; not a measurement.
{"what": "Modifying a surface, as before an etch: added HF, on GaN(0001), with OH on three in four of the top Ga atoms and H₂O on the rest", "coverage": "6 HF molecules in the cell, which is 5.7 per nm², or 1/2 for each (1×1) cell of the unreconstructed face", "series": "The coverage changes, through 1, 2, 4, 6 and 8 in the cell.", "method": "Plane-wave PAW DFT in our DFT code, with a smooth cutoff centred on 570 eV, a Γ-centred 2×2 mesh, a dipole correction, and Gaussian smearing of 0.02 eV, extrapolated to zero. Slabs and gases were relaxed in r²SCAN+rVV10. RPBE, rev-vdW-DF2 and HSE06 are single points on the r²SCAN+rVV10 structures and lattice, and of those only rev-vdW-DF2 has dispersion. The cell keeps the untreated lattice, so a modified layer can be strained. Energies have no zero-point, thermal or spin–orbit terms, and none is a barrier. Each slab's energy had a search for lower electronic states, spin-polarised ones included (a lighter one in HSE06). Each gas is the lowest of a few shapes, in each functional's own lowest spin, which needn't be the measured ground state.", "starting_surface": "Ga₄₈H₂₄N₄₈O₁₂, over 104.9 Å². The slab was cut from the bulk crystal, with 4 bilayers, and H on three in four of the back's N atoms, which fills its bands. The lowest 2 bilayers and those H are held. The top's arrangement is the lowest in DFT of several that annealing with the learned potential PET-MAD-S proposed. The slab is undoped, so the field of the crystal's spontaneous polarisation isn't screened by carriers.", "search": "Basin hopping with short anneals, on the learned potentials PET-MAD-XS and PET-MAD-S (1.6), which have no spin, tried 12,713 structures, with the added atoms on the surface, in its bonds and beneath it. From the lowest, 200 more were tried on another learned potential. The lowest structures at a neighbouring coverage (after a further search) and with other added elements were also tried here, first on a learned potential. The structure shown was missed by this coverage's own search, and found by a further search from a neighbouring coverage's lowest. The surface's own atoms could move, but none was added or lost. A structure didn't count if a molecule had come off (but for a hydride that hydrogen bonds hold), if two like added atoms had bonded, if one lay among the held atoms, or if it stood over 6 Å above the starting top. DFT calculated 29 of them and relaxed 24, with PET-MAD-S choosing the optimiser's steps. The lowest in this cell needn't be the real surface's form, nor one that it can reach.", "known_errors": "This surface's values haven't been checked against measurements. On elemental metals, r²SCAN+rVV10 overbound 14 measured adatoms by a mean 12% of their bonds (0.41 eV), and RPBE erred by 5%. Against nine measured enthalpies of reactions among main-group gases, the bare electronic energies were off by a mean 2% (0.16 eV) in r²SCAN+rVV10, 8% in RPBE, 5% in rev-vdW-DF2 and 2% in HSE06. Against four of tungsten's fluorides, which also lack spin–orbit coupling, r²SCAN+rVV10 overbound by a mean 7% (0.9 eV). Removal energies haven't been checked against measurements, and aren't etch rates. They can jump by several eV between coverages, with how well the hole heals. Of about 1,600 whose remaining atoms another calculation also reached, a fifth were over 10% lower with the rest in its lowest known form. RPBE's removal energies can be far below the others'. In one test each on Si, TiN and HfO₂, relaxing the slabs in RPBE at its own volume raised them by 1, 5 and 19% (up to 0.65 eV), which closed under a fifth of that difference. A second search, twice as hard and from another seed, ended over 0.05 eV a cell above or below the first in 3 of 78 plain overlayers, and in 33 of 76 rebuilt layers. Those 33 differed by a median 3% of the mean reaction energy (0.04 eV), and four by over 10%. On the same structures and one k-point, VASP differed from our DFT code by a mean 0.7% in both 173 reaction energies (0.01 eV) and 100 removal energies (0.03 eV). Lower structures can still have been missed. A rebuilt layer's shift of levels depends on the structure that its search ended in, which all the methods share. In 76 such layers a second search moved it by a mean 22% (0.24 eV) in r²SCAN+rVV10, and by up to 2 eV, with a change of sign. It moved 78 plain overlayers' shifts by a mean 4%, and seven of those by 0.05 to 0.5 eV.", "lowest_structure_in_r²SCAN+rVV10": "Back bonds broken in the cell: 7. Added atoms that lie beneath a neighbour, other than H on N, O or a halogen: 0. Atoms other than H, N, O, S and halogens that lie over 1.2 Å from the starting places that they best match: 2 Ga (up to 4.9 Å; 2 lifted by over 1.5 Å, and at most 3.0). Still whole: 0 of the 6 HF. New bonds to the starting surface's terminal groups aren't counted, though those can take part. Formed, and still on the surface: 1 NH₃ (1 bonded to an atom of the surface).", "reaction_energies_eV (negative is downhill)": [{"reaction": "HF(g) → HF(surface, split or whole)", "mean_from_the_starting_surface": {"r²SCAN+rVV10": -1.33, "RPBE": -0.95, "rev-vdW-DF2": -1.14, "HSE06": -1.15}, "methods_on_its_sign": "they agree", "mean_from_4_to_6_in_the_cell": {"r²SCAN+rVV10": -0.92, "RPBE": -0.53, "rev-vdW-DF2": -0.81, "HSE06": -0.68}}], "taking_off_an_atom": {"about": "The energy to take one atom of the surface into the gas, alone or with ligands from within 5 Å. PET-MAD-S ranked up to 12 unlike atoms that have enough within that reach, mostly with only their own and the nearest others, and DFT relaxed what the easiest of those left behind. That had no further search, so each value is an upper bound on its reaction's energy in this cell. A lone atom was taken from a modified site. Bonds and moves are net changes, since a like atom can drop into the hole. Only these products were tried.", "from_this_surface": [{"leaves_as": "GaF₃(g)", "its_unpaired_electrons_in_r²SCAN+rVV10": 0, "energy_eV": {"RPBE": 1.87, "rev-vdW-DF2": 2.84, "HSE06": 2.79}, "methods_on_the_sign": "they agree", "bonds_cut": {"Ga–O": 4, "Ga–F": 1}, "its_ligands": "It had 2 of its 3 ligands, and took 1 from other atoms.", "atoms_tried": 3, "largest_move_of_the_rest_Å": 2.93}, {"leaves_as": "NH₃(g)", "its_unpaired_electrons_in_r²SCAN+rVV10": 0, "energy_eV": {"RPBE": 0.9, "rev-vdW-DF2": 1.25, "HSE06": 1.14}, "methods_on_the_sign": "they agree", "bonds_cut": {"Ga–N": 1}, "its_ligands": "It had 3 of its 3 ligands already.", "atoms_tried": 1, "largest_move_of_the_rest_Å": 1.28}]}, "the_modified_layer": {"about": "All in r²SCAN+rVV10, as means over each group. For the surface's own atoms, two numbers are the values before and after the modification. Bonds are judged by distance. A back bond joins two of the starting surface's atoms, other than H and terminal groups, and counts as broken once it's 25% longer or another atom has gone into it. ICOHP (more negative for a stronger covalent bond, and not a bond energy) and the bond order ICOBI come from our DFT code's own, still provisional projection, and compare only between bonds of the same elements. Bader's charges are left out where their basins are in doubt. Löwdin's depend on the projection, and show only trends. The starting surface already has atoms like the added ones, so which count as added, here and in the structure, goes only by matching their places, and differs from the net change. That also counts any contact that has only slipped across our limit for a bond, with hardly a move.", "added_atoms": [{"atoms": "6 F, bonded to 1 Ga", "height_over_those_Å": 1.18, "Bader_charge_e": -0.77, "Löwdin_charge_e": -0.54, "F–Ga": {"length_Å": 1.823, "range_Å": [1.79, 1.91], "ICOHP_eV": -6.21, "ICOBI": 0.55}}, {"atoms": "5 H, bonded to 1 N", "height_over_those_Å": 0.29, "Bader_charge_e": 0.42, "Löwdin_charge_e": 0.34, "H–N": {"length_Å": 1.019, "ICOHP_eV": -8.99, "ICOBI": 0.85}}, {"atoms": "1 H, bonded to 1 O", "height_over_those_Å": 0.89, "Bader_charge_e": 0.62, "Löwdin_charge_e": 0.45, "H–O": {"length_Å": 0.964, "ICOHP_eV": -9.09, "ICOBI": 0.8}}], "net_change_in_the_count_of_H_atoms, by_their_bonds_to_atoms_other_than_H": {"H on N": 7, "H on O": -1}, "lowest_and_highest_added_atom_over_the_starting_top_Å": [-2.65, 2.9], "mean_distance_to_the_nearest_like_added_atom_Å": {"H": 2.26, "F": 2.96}, "the_surface's_atoms": [{"atoms": "2 Ga, bonded to 1 F of the added atoms", "rise_Å": -0.07, "Bader_charge_e": [1.74, 1.81], "change_of_Löwdin_charge_e": 0.09, "back_bonds_an_atom": {"before": 3.0, "kept": 2.5, "broken": 0.5}, "kept_back_bonds": {"to": "N", "length_Å": [1.947, 1.94], "ICOHP_eV": [-5.61, -5.62], "ICOBI": [0.65, 0.649]}}, {"atoms": "2 lifted Ga, bonded to 2 F of the added atoms", "rise_Å": 3.0, "Bader_charge_e": [1.74, 2.1], "change_of_Löwdin_charge_e": 0.32, "back_bonds_an_atom": {"before": 3.0, "kept": 0.5, "broken": 2.5}, "kept_back_bonds": {"to": "N", "length_Å": [1.945, 2.048], "ICOHP_eV": [-5.64, -4.18], "ICOBI": [0.657, 0.457]}}, {"atoms": "2 N, bonded to 1 H of the added atoms", "rise_Å": 0.02, "Bader_charge_e": [-1.66, -1.49], "change_of_Löwdin_charge_e": 0.04, "back_bonds_an_atom": {"before": 4.0, "kept": 3.0, "broken": 1.0}, "kept_back_bonds": {"to": "Ga", "length_Å": [1.942, 1.955], "ICOHP_eV": [-5.75, -5.54], "ICOBI": [0.673, 0.642]}}, {"atoms": "1 lifted N, bonded to 3 H of the added atoms", "rise_Å": 4.98, "Bader_charge_e": [-1.66, -1.14], "change_of_Löwdin_charge_e": 0.16, "back_bonds_an_atom": {"before": 4.0, "kept": 1.0, "broken": 3.0}, "kept_back_bonds": {"to": "Ga", "length_Å": [1.945, 2.048], "ICOHP_eV": [-5.64, -4.18], "ICOBI": [0.657, 0.457]}}, {"atoms": "1 lifted O, bonded to 1 H of the added atoms", "rise_Å": 2.41, "Bader_charge_e": [-1.25, -1.22], "change_of_Löwdin_charge_e": 0.12}], "broken_back_bonds_in_the_cell": 7, "held_by_hydrogen_bonds_alone": {"H₂O": 2}}, "levels_eV": {"about": "The edges are the highest filled and lowest empty levels on the mesh, from the vacuum over the top face. The whole slab's are often states of its untreated back, so the upper half's take only levels with a third or more of their weight above about the starting slab's middle, and can jump by 1 eV or more as a level crosses that share. They are a thin slab's, which may be surface states, and aren't the bulk's ionisation energy or electron affinity.", "edges": {"r²SCAN+rVV10": {"before": {"whole_slab": [-6.54, -3.9], "upper_half": [-6.54, -3.06]}, "after": {"whole_slab": [-7.41, -4.68], "upper_half": [-7.41, -3.78]}}, "HSE06": {"before": {"whole_slab": [-7.14, -3.73], "upper_half": [-7.14, -2.93]}, "after": {"whole_slab": [-8.07, -4.56], "upper_half": [-8.07, -3.69]}}}, "rise_of_the_vacuum_level_over_the_held_atoms'_potential": {"RPBE": 0.79, "rev-vdW-DF2": 0.76, "HSE06": 0.85}}, "other_structures": {"others_that_r²SCAN+rVV10_relaxed_to_within_0.01_to_0.2_eV_a_cell": 3, "some_with_other_sites_or_bonds (which needn't be the next lowest)": [{"r²SCAN+rVV10_energy_above_this_one_eV_a_cell": 0.26, "added_atoms": "5 F bonded to 1 Ga; 5 H bonded to 1 N; 1 F bonded to 3 Ga; 1 H bonded to 1 O. Broken bonds of the surface's own: 7."}, {"r²SCAN+rVV10_energy_above_this_one_eV_a_cell": 0.59, "added_atoms": "6 F bonded to 1 Ga; 4 H bonded to 1 N; 2 H bonded to 1 O. Broken bonds of the surface's own: 7."}, {"r²SCAN+rVV10_energy_above_this_one_eV_a_cell": 1.48, "added_atoms": "4 F bonded to 1 Ga; 3 H bonded to 1 N; 3 H bonded to 1 O; 1 F bonded to 1 Ga, with at least one of those over 0.6 Å above it; 1 F bonded to 2 Ga, with at least one of those over 0.6 Å above it. Broken bonds of the surface's own: 4."}]}, "structure": {"about": "Relaxed in r²SCAN+rVV10, in Cartesian Å, and without its 57 deepest atoms.", "cell": [[11.006, 0.0, 0.0], [-5.503, 9.531, 0.0], [0.0, 0.0, 31.0]], "added": ["H 6.04 0.67 16.63", "H 3.33 5.13 16.50", "H 4.64 0.46 15.78", "H 0.45 9.00 15.53", "F 2.85 7.46 15.45", "F 7.92 1.87 15.41", "F 5.43 3.20 15.14", "F 5.49 6.55 15.07", "F -0.87 1.77 13.11", "F -1.26 4.96 13.06", "H 0.08 7.81 11.12", "H -1.55 8.71 11.09"], "others": ["N 5.65 0.41 15.73", "O 3.41 4.78 15.61", "H 4.17 4.14 15.59", "O 2.92 1.41 14.83", "H 2.50 2.28 14.66", "Ga 6.44 1.76 14.40", "Ga 3.79 6.37 14.37", "H 2.32 0.78 14.35", "H 6.72 6.38 13.92", "H 4.07 1.52 13.80", "H 2.49 9.32 13.77", "H 5.14 4.33 13.74", "H 4.95 8.44 13.64", "H 8.17 3.23 13.61", "H 0.74 2.98 13.49", "H 1.81 5.14 13.47", "H -3.68 8.36 13.38", "H -2.85 6.03 13.36", "O 7.26 0.20 13.28", "O 1.61 3.33 13.24", "O 2.13 6.05 13.24", "O -3.90 9.30 13.22", "O 4.59 4.93 13.21", "O 4.89 1.53 13.19", "O 7.31 3.09 13.18", "O -3.66 6.53 13.17", "O 4.29 7.91 13.16", "Ga 7.36 0.03 11.44", "Ga 1.76 0.04 11.43", "Ga 1.79 3.19 11.41", "Ga 1.89 6.28 11.41", "Ga 4.58 4.76 11.38", "Ga 4.61 1.60 11.38", "Ga 7.37 3.12 11.34", "Ga -0.92 1.62 11.33", "Ga 4.56 7.94 11.33", "Ga -0.97 4.85 11.30", "H 6.90 5.43 11.15", "H -4.09 7.27 11.12", "N 1.04 7.92 10.79", "N 3.64 3.17 10.78", "N 9.16 0.02 10.74", "N 3.59 0.07 10.74", "N 0.89 4.78 10.73", "N 0.91 1.61 10.73", "N 6.39 4.67 10.72", "N 6.42 1.56 10.71", "N 3.69 6.34 10.71", "N -1.83 3.20 10.70", "N 6.37 8.01 10.69", "O -1.76 6.35 10.61", "Ga 3.66 3.18 8.81", "Ga 0.92 7.93 8.81", "Ga -1.83 6.36 8.79", "Ga 0.92 1.59 8.79", "Ga 0.91 4.77 8.79", "Ga 9.17 0.01 8.79", "Ga -1.84 9.53 8.78", "Ga 6.42 1.58 8.78", "Ga 6.43 4.77 8.78", "Ga 3.67 6.35 8.77", "Ga -1.83 3.19 8.77", "Ga -4.58 7.94 8.76", "N -0.90 7.96 8.15", "N 4.58 1.59 8.15", "N 4.59 4.76 8.14", "N 1.83 3.18 8.14", "N 1.83 9.52 8.14", "N 1.83 6.36 8.14", "N 4.58 7.95 8.14", "N -3.66 6.35 8.14", "N -0.91 1.59 8.14", "N 1.83 0.00 8.13", "N 7.33 3.17 8.13", "N -0.92 4.77 8.13"]}, "run_times": ["r²SCAN+rVV10 relaxation of the starting surface in our DFT code, with other functionals' single points (132 atoms): 542 s on 16 vCPUs (AMD EPYC).", "r²SCAN+rVV10 relaxations of a gas in our DFT code, with other functionals' single points, 3 runs (2 to 4 atoms): 56 to 1,851 s each on 8 vCPUs (AMD EPYC, Intel Xeon).", "relaxations with the treatment undone, on the learned potential PET-MAD-S (1.6): 71 s on 16 vCPUs (Intel Xeon 6975P-C).", "HSE06 single points in our DFT code, from r²SCAN+rVV10's states (132 atoms): 793 s on 32 vCPUs (AMD EPYC).", "basin hopping on the learned potentials PET-MAD-XS and PET-MAD-S (1.6), 5 runs (144 atoms): 3,002 to 6,206 s each on 16 vCPUs (AMD EPYC).", "random changes to structures, with no calculation: 10 s on 4 vCPUs (AMD EPYC).", "relaxations with a learned potential, and not DFT, 4 runs (144 atoms): 2 to 52 s each on one shared H100.", "r²SCAN+rVV10 relaxations of a coverage's candidates in our DFT code, with other functionals' single points, 4 runs (144 atoms): 831 to 4,298 s each on 16 vCPUs (AMD EPYC 9755, Intel Xeon, Intel Xeon 6975P-C).", "r²SCAN+rVV10 relaxations of the surfaces that products leave behind, in our DFT code, with other functionals' single points (140 atoms): 1,914 s on 16 vCPUs (AMD EPYC 9755).", "HSE06 single points in our DFT code, from r²SCAN+rVV10's states (144 atoms): 105 s on one H100."]}